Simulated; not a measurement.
{"series": "B atoms through openings in monolayer 1H-MoS₂", "what_changes": "the opening", "about": "These values are gathered from the members' own records, and the series may have further members that aren't given here. A pair of members is compared in the methods that have both. The methods disagree on it if two put it in opposite orders, each by more than any stated margin, and it's otherwise too close to tell if one is within that margin. Signs are counted likewise. A percentage is null where the mean size is within the margin. Agreement between methods doesn't show that they're right.", "quantities": [{"quantity": "the barrier for one neutral atom to pass through, from where it lands on the upper face (0 where it falls into the opening; a low one can hide a deep trap, as it leaves out the energy to get away), in eV", "methods_and_checks": ["Plane-wave PAW DFT in VASP 6.6.1, on a neutral, free-standing sheet. r²SCAN+rVV10 (in TaS₂ and NbS₂, rev-vdW-DF2) relaxed the minima and paths, which the learned potential PET-MAD-S 1.6 proposed, and the other functionals are single points at its structures. Energies are static, with no zero-point terms. This kind missed its only measured barrier: r²SCAN+rVV10 gives 4.2 eV for H through flat graphene, four times the 1.0 eV that one lab infers for it (Sun et al., arXiv:1912.09220), perhaps of another process. H's binding to graphene is within 3% of a value inferred from its lifetime on graphite, and Si's bond in graphene's vacancy within 4% of its imaged length. Six of seven observed sites or moments are right. The exception is H on h-BN, which is seen on B in a thin film, and here rests unbonded. Nothing is checked for the chalcogenides, or for a barrier at a defect. The search can miss a lower path or minimum. Two random cases that were searched again, harder and from another seed, gave the same within 1 meV, which is too few to say how often. The cell's size is still untested for atoms. The other functionals are at the main one's lattice constant, so part of their spread is strain. In graphene and h-BN, RPBE gains about 0.8 eV for each Å by which the sheet's bonds lengthen in all, which can be most of a low barrier, and rev-vdW-DF2 a third of that. "], "members": [{"member": "O in place of one S of the upper face", "note": "A trap lies on the path, out of which the atom has to climb about 3.0 eV in r²SCAN+rVV10, more than the barrier from above. In r²SCAN+rVV10 the top lies 1.6 eV under the free atom, so the barrier and any rate are only those of moving between two bound sites, and not of getting free.", "r²SCAN+rVV10": 1.37, "HSE06+D3(BJ)": 1.15, "rev-vdW-DF2": 1.3, "RPBE+D3(0)": 1.44}, {"member": "no defect", "note": "In r²SCAN+rVV10 the top lies 2.0 eV under the free atom, so the barrier and any rate are only those of moving between two bound sites, and not of getting free. The top isn't a saddle, but the lowest point nearby at which the states of 1 and 3 μB cross in r²SCAN+rVV10, so this path changes its total spin there, and no rate is given. Only those two were calculated there. Each functional's energy is the mean of the two, with the weights at which r²SCAN+rVV10's forces cancel, and the top's moments, gaps and charge are those of the state of 1 μB. ", "r²SCAN+rVV10": 0.77, "HSE06+D3(BJ)": 0.68, "rev-vdW-DF2": 0.72, "RPBE+D3(0)": 0.84}, {"member": "one S vacancy in the upper face", "note": "In r²SCAN+rVV10 the top lies 2.9 eV under the free atom, so the barrier and any rate are only those of moving between two bound sites, and not of getting free.", "r²SCAN+rVV10": 2.25, "HSE06+D3(BJ)": 2.01, "rev-vdW-DF2": 2.2, "RPBE+D3(0)": 2.22}, {"member": "two S vacancies, one in each face and as close as they can be", "note": "In r²SCAN+rVV10 the top lies 4.9 eV under the free atom, so the barrier and any rate are only those of moving between two bound sites, and not of getting free. In r²SCAN+rVV10 the opening holds the atom 2.7 eV more tightly than the perfect sheet's face does, so getting away costs more than passing.", "r²SCAN+rVV10": 0.65, "HSE06+D3(BJ)": 0.63, "rev-vdW-DF2": 0.69, "RPBE+D3(0)": 0.7}], "agreement": {"margin": 0.1, "all methods": {"on_each_member's_sign": {"agree": 4, "disagree": 0}, "on_each_pair's_order": {"agree": 5, "disagree": 0, "too_close_to_tell": 1}}, "HSE06+D3(BJ) against r²SCAN+rVV10": {"on_each_member's_sign": {"agree": 4, "disagree": 0}, "on_each_pair's_order": {"agree": 5, "disagree": 0, "too_close_to_tell": 1}, "mean_difference": -0.143, "mean_absolute_difference_as_percent_of_the_mean_size": 11.3, "mean_absolute_difference_in_changes_between_members_as_percent_of_their_mean_size": 14.6}, "rev-vdW-DF2 against r²SCAN+rVV10": {"on_each_member's_sign": {"agree": 4, "disagree": 0}, "on_each_pair's_order": {"agree": 5, "disagree": 0, "too_close_to_tell": 1}, "mean_difference": -0.0325, "mean_absolute_difference_as_percent_of_the_mean_size": 4.2, "mean_absolute_difference_in_changes_between_members_as_percent_of_their_mean_size": 6.1}, "RPBE+D3(0) against r²SCAN+rVV10": {"on_each_member's_sign": {"agree": 4, "disagree": 0}, "on_each_pair's_order": {"agree": 6, "disagree": 0}, "mean_difference": 0.04, "mean_absolute_difference_as_percent_of_the_mean_size": 4.4, "mean_absolute_difference_in_changes_between_members_as_percent_of_their_mean_size": 5.9}}}, {"quantity": "the atom's binding energy in the deepest minimum that was found at the opening with the sheet's atoms in their places, from the free atom (positive where it binds), in eV", "methods_and_checks": ["Plane-wave PAW DFT in VASP 6.6.1, on a neutral, free-standing sheet. r²SCAN+rVV10 (in TaS₂ and NbS₂, rev-vdW-DF2) relaxed the minima and paths, which the learned potential PET-MAD-S 1.6 proposed, and the other functionals are single points at its structures. Energies are static, with no zero-point terms. This kind missed its only measured barrier: r²SCAN+rVV10 gives 4.2 eV for H through flat graphene, four times the 1.0 eV that one lab infers for it (Sun et al., arXiv:1912.09220), perhaps of another process. H's binding to graphene is within 3% of a value inferred from its lifetime on graphite, and Si's bond in graphene's vacancy within 4% of its imaged length. Six of seven observed sites or moments are right. The exception is H on h-BN, which is seen on B in a thin film, and here rests unbonded. Nothing is checked for the chalcogenides, or for a barrier at a defect. The search can miss a lower path or minimum. Two random cases that were searched again, harder and from another seed, gave the same within 1 meV, which is too few to say how often. The cell's size is still untested for atoms. The other functionals are at the main one's lattice constant, so part of their spread is strain. In graphene and h-BN, RPBE gains about 0.8 eV for each Å by which the sheet's bonds lengthen in all, which can be most of a low barrier, and rev-vdW-DF2 a third of that. "], "members": [{"member": "O in place of one S of the upper face", "note": "In r²SCAN+rVV10 a minimum with an atom of the sheet out of its place lies 1.49 eV deeper.", "r²SCAN+rVV10": 3.08, "HSE06+D3(BJ)": 3.34, "rev-vdW-DF2": 2.91, "RPBE+D3(0)": 2.98}, {"member": "no defect", "r²SCAN+rVV10": 2.79, "HSE06+D3(BJ)": 2.95, "rev-vdW-DF2": 2.68, "RPBE+D3(0)": 2.76}, {"member": "one S vacancy in the upper face", "r²SCAN+rVV10": 5.14, "HSE06+D3(BJ)": 5.49, "rev-vdW-DF2": 5.05, "RPBE+D3(0)": 4.91}, {"member": "two S vacancies, one in each face and as close as they can be", "r²SCAN+rVV10": 5.54, "HSE06+D3(BJ)": 5.93, "rev-vdW-DF2": 5.38, "RPBE+D3(0)": 5.23}], "agreement": {"margin": 0.1, "all methods": {"on_each_member's_sign": {"agree": 4, "disagree": 0}, "on_each_pair's_order": {"agree": 6, "disagree": 0}}, "HSE06+D3(BJ) against r²SCAN+rVV10": {"on_each_member's_sign": {"agree": 4, "disagree": 0}, "on_each_pair's_order": {"agree": 6, "disagree": 0}, "mean_difference": 0.29, "mean_absolute_difference_as_percent_of_the_mean_size": 7.0, "mean_absolute_difference_in_changes_between_members_as_percent_of_their_mean_size": 7.6}, "rev-vdW-DF2 against r²SCAN+rVV10": {"on_each_member's_sign": {"agree": 4, "disagree": 0}, "on_each_pair's_order": {"agree": 6, "disagree": 0}, "mean_difference": -0.132, "mean_absolute_difference_as_percent_of_the_mean_size": 3.2, "mean_absolute_difference_in_changes_between_members_as_percent_of_their_mean_size": 2.8}, "RPBE+D3(0) against r²SCAN+rVV10": {"on_each_member's_sign": {"agree": 4, "disagree": 0}, "on_each_pair's_order": {"agree": 6, "disagree": 0}, "mean_difference": -0.167, "mean_absolute_difference_as_percent_of_the_mean_size": 4.0, "mean_absolute_difference_in_changes_between_members_as_percent_of_their_mean_size": 9.4}}}]}